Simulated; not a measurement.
{"formula": "Na8GeAs4", "space_group": "Fd-3m", "property": "relaxed structure and formation energy", "method": {"name": "r²SCAN", "program": "dft", "known_error": "On compounds other than oxides and halides in our tests, it missed measured formation enthalpies by 0.06 eV per atom and volumes by 1.6% on average. Its competing phases and elements may have used any of our builds. Put on one zero, their energies agreed within 0.13 meV per atom in nine of ten, but about one magnetic run in fifty ended in another state."}, "notes": ["A learned potential took the relaxation's first steps, and DFT finished it. No distortion of lower symmetry was looked for, except any that an order of spins or orbitals brings, so the crystal may be unstable against one.", "The hull is built from a list of measured and predicted phases of these elements, in the same method. Most of those were relaxed by a learned potential and then loosely by DFT, which in a few left the potential's cell as it was.", "A label such as Na1 counts that element's sites, in the structure's order.", "The formation energy is relative to bcc Na, diamond Ge and black As (not its usual form).", "Our list of phases has no other structure of this formula, so none was compared."], "caution": "Some of these results are doubtful; see the notes after them.", "values": {"formation_energy_eV_per_atom": -0.547, "energy_above_hull_meV_per_atom": 0, "cohesive_energy_eV_per_atom": 2.39, "band_gap_eV": 0.4, "gap_is_direct": false, "least_direct_gap_eV": 0.44, "density_g_per_cm3": 2.85, "volume_Å3_per_atom": 24.9, "magnetic_order": "none", "dimensions_of_bonding": 3, "is_polar": false, "nearest_neighbours_Å": {"Ge–As": 2.51, "Na–Ge": 2.97, "Na–As": 3.03}, "neighbours": {"Na1": "2 Ge at 2.97 Å, 6 Na at 3.17 Å and 6 As at 3.19 Å [NaAs₆ octahedron, angles 80 to 100°]", "Na2": "4 As (2 at 3.03 and 2 at 3.09 Å) and 2 Na at 3.17 Å [NaAs₄, with angles of 83, 106 and 136°]", "Ge": "4 As at 2.51 Å and 4 Na at 2.97 Å [GeAs₄ tetrahedron]", "As": "1 Ge at 2.51 Å and 9 Na (3 at 3.03, 3 at 3.09 and 3 at 3.19 Å)"}, "lowest_mixture_of_other_formulas": [{"formula": "Na5GeAs3", "space_group": "P2_1/c", "share_of_atoms": 0.692, "formation_energy_eV_per_atom": -0.524, "structure_is_from": "the Materials Project"}, {"formula": "Na3As", "space_group": "P6_3/mmc", "share_of_atoms": 0.308, "formation_energy_eV_per_atom": -0.551, "structure_is_from": "the Materials Project"}], "energy_above_that_mixture_meV_per_atom": -14}, "structure": {"origin_choice": 2, "cell": {"a": 13.732}, "sites": [["Na", "16c", 0, 0, 0], ["Na", "48f", 0.3986, 0.125, 0.125], ["Ge", "8a", 0.125, 0.125, 0.125], ["As", "32e", 0.2304, 0.2304, 0.2304]], "relaxed_in": "r²SCAN", "before_relaxation": {"source": "a guess, made by putting other elements into another crystal's structure, and relaxing or resizing it with learned potentials", "space_group": "Fd-3m", "origin_choice": 2, "cell": {"a": 13.696}, "sites": [["Na", "16c", 0, 0, 0], ["Na", "48f", 0.3979, 0.125, 0.125], ["Ge", "8a", 0.125, 0.125, 0.125], ["As", "32e", 0.2305, 0.2305, 0.2305]]}}, "notes_on_the_results": {"notes": ["With a gap as narrow as this crystal's, r²SCAN can put the wrong valley lowest, as it does in Ge.", "Through its 6 As, Na1 shares faces with 6 Na and 2 Ge, edges with 6 Na, and corners with 18 Na (Na–As–Na 129 to 145°). Through its 4 As, Na2 shares faces with 2 Na, edges with 4 Na and 1 Ge, and corners with 18 Na (Na–As–Na 93 to 153°) and 2 Ge. Through its 4 As, Ge shares faces with 4 Na, edges with 6 Na, and corners with 12 Na.", "The relaxed crystal is itself among the listed phases, one built by analogy with a form of Na₈SnSb₄.", "No moments survive from a start with parallel spins.", "The band gap is indirect, from a point near k = (0.33, 0.33, 0) to Γ. At their nearest, the two edges' k-points lie 0.22 Å⁻¹ apart. The least direct gap lies at Γ. Here k is in the reciprocal axes of the conventional cell.", "In r²SCAN, a gap as narrow as this crystal's is often half the real one, or less."]}, "run_times": {"relaxation_and_ground_state": ["The learned potential PET-MAD, first guess at the structure, which DFT may not use (26 atoms): 7 s on 4 vCPUs (AMD EPYC).", "r²SCAN single point, 2 runs (26 atoms): 20 s (16 k-points, spin-polarised) and 20 s (4×4×4 k-mesh) on 4 vCPUs (Intel Xeon).", "r²SCAN relaxation (26 atoms, 3×3×3 k-mesh, 4 steps): 5 s on 16 vCPUs (AMD EPYC).", "r²SCAN single point with band energies, 2 runs (26 atoms, 4×4×4 k-mesh): 11 s (bands at 9 k-points) and 12 s (bands at 21 k-points) on 16 vCPUs.", "Together these used 11 vCPU-minutes."]}}